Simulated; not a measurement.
{"formula": "Nb3Al3C", "space_group": "Fd-3m", "property": "orbital make-up of the electronic states", "method": {"name": "r²SCAN, with Löwdin's projections of the states", "program": "our DFT code", "known_error": "In our tests on 61 crystals, our DFT code and VASP agreed within 0.05 eV on a centre and 1 point on a share nine times in ten, but another choice of orbitals often changes a share by 10 to 60% of itself, and typically moves a centre by 0.1 eV, or by 0.3 for an early metal's d and 0.7 for a metal's p."}, "notes": ["Our DFT code projects the states on free atoms' orbitals, made orthogonal by Löwdin's method, and our own script averages over energy, so counts and shares are approximate.", "A shell's centre is the mean energy of the middle 80% of its filled states, over all its element's atoms, and its marks are the means around their 10% and 90% points. Its count includes its share of the bonds, so a formally empty shell has one too.", "Energies are from the Fermi level, and states are counted down to −17 eV. A shell may have gaps between its marks, so its centre is a mean and needn't be a level. Weight in a distant band can pull a mark far out, and the centre too.", "Densities of states are of both spins, and are converged to about 5%, except beside narrow peaks and in dips. Those at the Fermi level are averaged over about 0.1 eV, so beside a steep edge they take in its tail.", "The rest of the states lies in shells that aren't named, such as most elements' outer s, or in no orbital, as between the atoms. Most metals' empty p shells aren't projected on, so their neighbours' counts and shares take in part of that weight."], "values": {"filled_shells": {"Nb 4d": {"electrons_per_atom": 4.2, "centre_eV": -2.65, "lower_mark_eV": -6.3, "upper_mark_eV": -0.7}, "Al 3p": {"electrons_per_atom": 2.2, "centre_eV": -3.97, "lower_mark_eV": null, "upper_mark_eV": -1.3}, "C 2p": {"electrons_per_atom": 3.2, "centre_eV": -4.01, "lower_mark_eV": -5.5, "upper_mark_eV": -2.0}}, "states_at_the_fermi_level_per_eV_per_atom": 0.39, "mean_states_per_eV_per_atom_in_ranges_from_the_fermi_level": {"−1.5 to 0 eV": 0.55, "−0.3 to 0 eV": 0.31, "0 to 0.3 eV": 0.46, "0 to 1.5 eV": 0.44}, "shares_at_the_fermi_level_percent": {"Nb 4d": 77, "Al 3p": 11, "C 2p": 5, "the rest": 7}, "states_at_the_fermi_level_per_eV_per_atom_of_its_element": {"Nb 4d": 0.7, "Al 3p": 0.1, "C 2p": 0.13}}, "structure": {"origin_choice": 2, "cell": {"a": 11.798}, "sites": [["Nb", "48f", 0.4347, 0.125, 0.125], ["Al", "16c", 0, 0, 0], ["Al", "32e", 0.2124, 0.2124, 0.2124], ["C", "16d", 0.5, 0.5, 0.5]], "relaxed_in": "r²SCAN", "starting_structure": "a calculated one from the Alexandria database"}, "ground_state": {"method": "r²SCAN", "program": "our DFT code", "energy_above_hull_meV_per_atom": 36, "magnetic_order": "none"}, "notes_on_the_results": {"notes": ["Part of Al 3p lies far down, among the s bands, which pull its lower mark down to −8.2 eV, so that isn't given as a value.", "Within 1.5 eV of the Fermi level the density of states, per eV and atom and averaged over about 0.1 eV, is highest (1.00) at −1.15 eV. It stays above half of that from −1.63 to −0.98 eV, which reaches beyond those 1.5 eV. Within 1.5 eV of the Fermi level it is lowest (0.28) at +1.30 eV."]}, "run_times": {"this_property": ["Our DFT code, r²SCAN single point with density of states (28 atoms, 5×5×5 k-mesh, 10×10×10 k-mesh for the density of states): 22 s on 16 vCPUs (AMD EPYC)."]}}